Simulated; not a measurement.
{"formula": "Cu2CdSiSe4", "space_group": "Pmn2_1", "property": "self-trapping of a carrier as a small polaron", "of": {"carrier": "electron"}, "method": {"name": "r²SCAN supercell at one k-point, searched from several distortions in PBEsol, with the carrier's self-interaction avoided by taking its energy from an orbital of the distorted, neutral cell and its forces from a run with a twentieth of it", "program": "VASP 6.6.1, with our DFT code for the permittivities", "known_error": "In 34 cases in oxides and halides, of which only three were free holes, it agreed with measurement on whether a carrier traps itself."}, "notes": ["A starting distortion around a single atom was calculated for Cd, Si and Cu, and for no other element.", "Only a few of the crystal's bonds and sites were distorted, so a trap elsewhere isn't ruled out.", "The remaining notes are on the crystal's structure and ground state.", "r²SCAN puts Cu's and Ag's filled d levels too high, so such a compound's gap is typically 0.6 to 1.1 eV too narrow, and can close."], "structure": {"cell": {"a": 8.016, "b": 6.809, "c": 6.569}, "sites": [["Cu", "4b", 0.2521, 0.1755, 0], ["Cd", "2a", 0, 0.6514, 0.0052], ["Si", "2a", 0, 0.3218, 0.5073], ["Se", "2a", 0, 0.2924, 0.1576], ["Se", "2a", 0, 0.6474, 0.6003], ["Se", "4b", 0.2277, 0.1572, 0.635]], "relaxed_in": "r²SCAN", "starting_structure": "a calculated one from the Materials Project"}, "values": {"trapping_energy_eV": 0.0}, "ground_state": {"method": "r²SCAN", "program": "our DFT code", "energy_above_hull_meV_per_atom": 0, "magnetic_order": "none"}, "notes_on_the_results": {"notes": ["The supercell has 48 atoms, and its images lie 9.5 Å apart. In that cell, at one mean-value k-point, away from Γ, VASP relaxed three starting distortions with PBEsol, in which none bound the electron, and then the likeliest of them with r²SCAN. In r²SCAN, at that k-point, the undistorted cell's lowest empty orbital is 41% on Se, 27% on Cd, 19% on Si and 13% on Cu, counting only what lies within spheres about the atoms, which would miss much of it if it is s-like.", "No self-trapped electron was found. From the likeliest starting structure it spread too far to count as localised in both functionals, even when the forces that it exerts on the atoms were artificially increased. So the trapping energy is given as 0. A large polaron, wider than the cell, isn't ruled out."]}, "run_times": {"this_property": ["Our DFT code, r²SCAN single point (16 atoms, 36 k-points): 22 s on 4 vCPUs (AMD EPYC).", "Our DFT code, r²SCAN DFPT Γ-point phonons, permittivity and Born charges with their ground state (16 atoms, 120 k-points, further k-points of its own for the field's response): 5.0 min on 16 vCPUs (AMD EPYC).", "pydefect, finite-size charge corrections: 3 s on 4 vCPUs (AMD EPYC)."]}}